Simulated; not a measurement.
{"formula": "Mg2Au6Zn", "space_group": "P4_2/mnm", "property": "optical response and colour of a metal", "method": {"name": "r²SCAN", "program": "dft", "known_error": "In our tests on 21 metals, its reflectance near 633 nm missed the measured one by 4 percentage points in the median, but by 19 to 28 in copper, TiN and AuAl₂, and in an earlier test by 38 in VN."}, "notes": ["The spectrum is that of independent particles, without local fields or spin–orbit coupling. The free electrons' damping isn't calculated, but taken as 0.1 eV. The transitions between bands are smeared by 0.1 eV, and their lifetimes, which would smooth peaks and dips, are left out.", "A reflectance is a flat surface's at normal incidence, and the colour is that of its mirror reflection in daylight. They and ε are means over polarisations. The film is free-standing and has that mean ε, and the sunlight is AM1.5G. The sphere is far smaller than the wavelength, and a value for a range is a mean over photon energy.", "r²SCAN puts the filled d bands of Au too high, so any transitions from them begin too low, in a true metal by some tenths of an eV.", "The lowest plasmon is taken as the first energy at which ε₁ rises through zero with an ε₂ under 2, or under 5 if that zero is sharp."], "structure": {"cell": {"a": 8.486, "c": 4.225}, "sites": [["Mg", "4f", 0.3076, 0.3076, 0], ["Au", "4g", 0.3647, 0.6353, 0], ["Au", "8i", 0.0189, 0.674, 0], ["Zn", "2a", 0, 0, 0]], "relaxed_in": "r²SCAN", "starting_structure": "a calculated one from the Alexandria database"}, "values": {"unscreened_plasma_energy_of_free_electrons_eV": 6.09, "least_unscreened_plasma_energy_over_polarisations_eV": 5.57, "polarisation_of_plasmon_and_onset": "along c", "lowest_plasmon_eV": null, "interband_onset_eV": null, "reflectance_percent": {"450 nm": 68, "550 nm": 79, "633 nm": 82, "650 nm": 83}, "permittivity_at_633_nm": {"ε1": -20, "ε2": 11}, "interband_ε2": {"0.5 eV": 170, "0.75 eV": 101, "1 eV": 54, "1.25 eV": 29, "1.5 eV": 18, "2 eV": 9.7, "3 eV": 5.6, "5 eV": 4.5}, "plasmonic_quality_−ε1/ε2_at_633_nm": 1.9, "colour_CIELAB": {"L*": 91, "a*": 0, "b*": 8, "C*": 8}, "sunlight_absorbed_by_an_opaque_piece_percent": 19, "daylight_through_a_10_nm_film_percent": 33, "width_of_hyperbolic_range_eV": 0.0, "absorption_of_a_small_sphere_in_water_um2_per_um3": {"400 to 700 nm": 21, "700 to 1350 nm": 1.7}, "mean_interband_ε2_from_800_to_2500_nm": 66}, "ground_state": {"method": "r²SCAN", "program": "dft", "energy_above_hull_meV_per_atom": 5, "magnetic_order": "none"}, "notes_on_the_results": {"notes": ["The free electrons' plasma energy is 6.09 eV (5.6 across c and 7.0 along c). The plasmon is given for light polarised along c, where the crystal conducts best. That polarisation's ε₁ first rises through zero at 7.61 eV, but with an ε₂ of 2.8 that is too damped to count as a plasmon. With such a loss a zero counts only if its width is under a fifth of its energy, and this one's width is more than that energy. That polarisation has no plasmon up to 22 eV.", "For light polarised along c, the ε₂ of the transitions between bands is already over 1 at 0.3 eV, the lowest energy that is looked at, so no onset is given.", "The absorption of a small sphere of it in water has no strong, clear peak between 0.5 and 5 eV, but rises to 93 μm² per μm³ by 5 eV. The sphere's plasmon needs ε₁ near −3.5 and a small ε₂.", "From 7.20 eV to 7.40 eV, ε₁ is negative for one polarisation and positive for another, and that is the widest of several such stretches. But to count as hyperbolic it has to be larger in size than ε₂ in both, and no such range is 0.05 eV wide. Within that stretch it comes nearest at 7.28 eV, where ε is 0.02 + 3.1i across c and −0.13 + 3.0i along c."]}, "run_times": {"this_property": ["r²SCAN single point with independent-particle optics (18 atoms, 192 k-points, 96-point k-mesh for the optics, 240 bands, k·p interpolation between the k-points): 5.6 min on 4 vCPUs (Intel Xeon)."]}}